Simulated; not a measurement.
{"formula": "Ba4Cu2Sc2O9", "space_group": "Fmmm", "property": "relaxed structure and formation energy", "method": {"name": "r²SCAN", "program": "dft", "known_error": "On oxides and halides in our tests, it missed measured formation enthalpies by 0.07 eV per atom and volumes by 1% on average. Its competing phases and elements may have used any of our builds. Put on one zero, their energies agreed within 0.13 meV per atom in nine of ten, but about one magnetic run in fifty ended in another state."}, "notes": ["A learned potential took the relaxation's first steps, and DFT finished it. No distortion of lower symmetry was looked for, except any that an order of spins or orbitals brings, so the crystal may be unstable against one.", "The hull is built from a list of measured and predicted phases of these elements, in the same method. Most of those were relaxed by a learned potential and then loosely by DFT, which in a few left the potential's cell as it was.", "In our tests the cohesive energies of 22 transition metals missed by 0.4 eV per atom on average, and a compound carries its elements' errors in proportion.", "A label such as O1 counts that element's sites, in the structure's order.", "The formation energy is relative to bcc Ba, fcc Cu, hcp Sc (ferromagnetic in r²SCAN, unlike the real metal; the moments lower that metal by about 40 meV per Sc atom) and O₂ molecules.", "Our list of phases has no other structure of this formula, so none was compared.", "The relaxed crystal is itself among the listed phases, one from the Materials Project.", "r²SCAN binds monovalent Cu in oxides too weakly against divalent Cu and the metal, by about 0.1 eV for each Cu atom in our test against measurement. So it makes Cu₂O unstable against CuO and Cu, though the real one is stable.", "Its gap is called direct or indirect in the zone of the magnetic cell, which is twice as large as the crystal's primitive cell and folds its bands.", "r²SCAN can choose the wrong magnetic order, or give one to a crystal that really has none."], "caution": "Some of these results are doubtful; see the notes after them.", "values": {"formation_energy_eV_per_atom": -2.703, "energy_above_hull_meV_per_atom": 8, "cohesive_energy_eV_per_atom": 5.62, "band_gap_eV": 0.84, "gap_is_direct": false, "least_direct_gap_eV": 0.89, "density_g_per_cm3": 5.56, "volume_Å3_per_atom": 16.0, "magnetic_order": "antiferromagnetic", "kind_of_order_is_decided_in_this_method": true, "net_moment_μB_per_formula_unit": 0.0, "dimensions_of_bonding": 3, "is_polar": false, "nearest_neighbours_Å": {"Cu–O": 1.8, "Sc–O": 2.06, "Ba–O": 2.69}, "neighbours": {"Ba": "9 O at 2.69 to 3.04 Å", "Cu": "3 O (2 at 1.80 and 1 at 1.90 Å) [CuO₃, flat, with angles of 101 and 158°]", "Sc": "6 O (2 at 2.06, 2 at 2.08 and 2 at 2.20 Å) [ScO₆ octahedron]", "O1": "2 Cu at 1.90 Å (180° apart) and 4 Ba at 2.92 Å", "O2 and O3": "2 Sc at 2.06 to 2.08 Å (175 to 180° apart) and 4 Ba at 2.69 to 2.87 Å", "O4": "1 Cu at 1.80 Å, 1 Sc at 2.20 Å (Cu–O–Sc 165°) and 4 Ba (2 at 2.86 and 2 at 3.04 Å)"}, "shortest_distances_of_other_pairs_Å": {"Ba–Sc": 3.46, "Ba–Cu": 3.48, "Ba–Ba": 3.73, "Cu–Cu": 3.8, "Cu–Sc": 3.97}, "lowest_mixture_of_other_formulas": [{"formula": "Ba4Cu3ScO9", "space_group": "Pm-3n", "share_of_atoms": 0.5, "formation_energy_eV_per_atom": -2.284, "structure_is_by_analogy": true}, {"formula": "Ba2CuScO4", "space_group": "P4/mmm", "share_of_atoms": 0.235, "formation_energy_eV_per_atom": -2.797, "structure_is_from": "the Materials Project"}, {"formula": "Ba3Sc4O9", "space_group": "R-3", "share_of_atoms": 0.157, "formation_energy_eV_per_atom": -3.522, "structure_is_by_analogy": true}, {"formula": "Ba3Sc2O6", "space_group": "I4/mmm", "share_of_atoms": 0.108, "formation_energy_eV_per_atom": -3.325, "structure_is_from": "OQMD"}], "energy_above_that_mixture_meV_per_atom": 8}, "structure": {"cell": {"a": 8.25, "b": 8.325, "c": 15.844}, "sites": [["Ba", "16n", 0.2463, 0, 0.1323], ["Cu", "8h", 0, 0.2281, 0], ["Sc", "8c", 0, 0.25, 0.25], ["O", "4a", 0, 0, 0], ["O", "8f", 0.25, 0.25, 0.25], ["O", "8i", 0, 0, 0.244], ["O", "16m", 0, 0.2314, 0.3884]], "relaxed_in": "r²SCAN", "before_relaxation": {"source": "a calculated one from the Materials Project", "space_group": "Fmmm", "cell": {"a": 8.286, "b": 8.355, "c": 15.905}, "sites": [["Ba", "16n", 0.2463, 0, 0.1319], ["Cu", "8h", 0, 0.2275, 0], ["Sc", "8c", 0, 0.25, 0.25], ["O", "4a", 0, 0, 0], ["O", "8f", 0.25, 0.25, 0.25], ["O", "8i", 0, 0, 0.2441], ["O", "16m", 0, 0.2312, 0.3886]]}}, "notes_on_the_results": {"notes": ["Through its 9 O, Ba shares faces with 5 Ba and 4 Sc, edges with 2 Cu, and corners with 10 Ba and 2 Cu. Through its 3 O, Cu shares edges with 4 Ba, and corners with 4 Ba, 1 Cu (Cu–O–Cu 180°) and 2 Sc. Through its 6 O, Sc shares faces with 8 Ba, and corners with 2 Cu and 4 Sc (Sc–O–Sc 175 to 180°).", "Where a spin is spread over several atoms, as here, the gap in r²SCAN was typically about half of HSE06's in our tests."]}, "run_times": {"relaxation_and_ground_state": ["r²SCAN single point, 8 runs (17 atoms): from 11 s (45 k-points, light settings) to 28 s (45 k-points, spin-polarised, light settings) on 4 vCPUs (AMD EPYC), summing to 2.2 min.", "r²SCAN single point, 11 runs: from 12 s (17 atoms, 288 k-points) to 1.8 min (34 atoms, 144 k-points, spin-polarised) on 16 vCPUs (AMD EPYC), summing to 4.6 min.", "r²SCAN relaxation (17 atoms, 75 k-points, 4 steps): 10 s on 16 vCPUs (AMD EPYC).", "r²SCAN single point with band energies, 2 runs (34 atoms, 144 k-points, spin-polarised): 2.4 min (bands at 46 k-points) and 3.1 min (bands at 141 k-points) on 16 vCPUs (AMD EPYC).", "Together these used 2.9 vCPU-hours."]}}